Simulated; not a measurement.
{"formula": "Ga2GeTe", "space_group": "I-42d", "property": "point defect", "of": {"defect": "Ge on Te's site"}, "method": {"name": "r²SCAN+rVV10 supercell at one k-point, searched from several starting structures in PBEsol, corrected for its size, and set against HSE06's band edges", "program": "VASP 6.6.1, with our DFT code for the band edges and the permittivity, and pydefect 0.10.1 for the correction", "known_error": "This sort of defect wasn't checked systematically, but donors' levels deeper than 0.1 eV were 0.4 eV from measured ones on average, and anion vacancies' 0.6 eV; formation energies were 0.5 eV off for Schottky and Frenkel pairs, nearly all in halides, and a like calculation of neutral oxygen vacancies was 0.8 eV off."}, "notes": ["Charges from 0 to −2 were calculated, in a supercell of 48 atoms whose images lie 11.1 Å apart. There, at one mean-value k-point, away from Γ, VASP relaxed six defect structures with PBEsol, and then, with r²SCAN+rVV10, the best at each charge that the defect held. A relaxation stops, often at its first step in the second functional, once it is predicted to gain under 4 meV more in the first or 8 meV in the second, and that gain is counted. One that runs out of steps may have up to 50 meV left. The size correction (after Kumagai and Oba) uses a static permittivity of 15.7 to 16.3 by axis.", "Only the nearest neighbours are listed, so longer bonds may be left out.", "The remaining notes are on the crystal's structure and ground state.", "Without spin–orbit coupling, a narrow gap in r²SCAN+rVV10 of a compound of Sb, Te, Hg or Tl can be too wide as well as too narrow.", "With spin–orbit coupling a gap in r²SCAN+rVV10 is usually too narrow, so it needn't be nearer the real one than the gap without."], "caution": "Some of these results are doubtful; see the notes after them.", "structure": {"cell": {"a": 5.934, "c": 11.879}, "sites": [["Ga", "8d", 0.2056, 0.25, 0.125], ["Ge", "4a", 0, 0, 0], ["Te", "4b", 0, 0, 0.5]], "relaxed_in": "r²SCAN+rVV10", "starting_structure": "a calculated one from the Alexandria database"}, "values": {"host_band_gap_eV": 1.13, "stable_charges": [0, -1, -2], "further_charges_may_be_stable": true, "transition_levels": [{"charges": "0/-1", "above_valence_band_eV": null, "below_conduction_band_eV": null}, {"charges": "-1/-2", "above_valence_band_eV": 0.13, "below_conduction_band_eV": 1.0}], "formation_energy_with_fermi_level_at_valence_band_top_eV": {"0": null, "-1": 1.2, "-2": 1.33}, "formation_energy_with_fermi_level_in_mid_gap_eV": 0.2, "growth_for_these_energies": {"favours_the_defect": "most", "chemical_potentials_from_elements_at_0_K_eV": {"Ge": 0.0, "Te": -0.9}, "in_equilibrium_with": ["elemental Ga", "elemental Ge"]}, "opposite_growth": {"chemical_potentials_from_elements_at_0_K_eV": {"Ge": -0.01, "Te": -0.77}, "in_equilibrium_with": ["solid GaTe from the Materials Project"], "adds_to_formation_energy_eV": 0.13}, "unpaired_electrons": {"-1": 1, "-2": 0}}, "ground_state": {"method": "r²SCAN+rVV10", "program": "our DFT code", "energy_above_hull_meV_per_atom": 0, "magnetic_order": "none"}, "notes_on_the_results": {"notes": ["Aligned by the mean electrostatic potential, HSE06's valence-band top lies 0.13 eV below r²SCAN+rVV10's, and its conduction-band bottom 0.23 eV above r²SCAN+rVV10's, whose gap is 0.77 eV with the supercell's settings. These values leave out spin–orbit coupling, which narrows the ground state's gap by 0.17 eV. Unless it is said below, a deep level stays put while those edges move, so its depth changes by that edge's shift.", "The level (0/−1) isn't given: a further hole may well be held like the one before it, but this method can't show how deeply. It isn't known whether the defect can turn positive. At a charge of −1 the hole has a wide orbital made of the band's own states, so that hole's energy is counted from the valence-band top, and moves with it from r²SCAN to HSE06.", "At a charge of −2, it has 4 Ga at 2.45 Å, where Te had 4 Ga at 2.73 Å. At a charge of −1, with one unpaired electron and 48% of the atoms' spin on four Ge and two Ga, it has 4 Ga at 2.45 to 2.49 Å, where Te had 4 Ga at 2.73 Å.", "These further numbers aren't settled. By r²SCAN+rVV10's own states, at 0, −1 and −2, (0/−1) lies 0.09 eV inside the valence band. A carrier in a wide orbital is counted from its band edge there, and moves with it from r²SCAN to HSE06. The energy of so spread a hole depends on the cell. At its one k-point, the perfect crystal's highest filled level lies 0.38 eV below the valence-band top.", "These numbers aren't settled, and are only for information. With the Fermi level at the valence-band top, the formation energy came out at 1.18 eV or less at a charge of 0. A bound isn't a run's energy, but that of the next charge with a weakly bound carrier added.", "With the Fermi level less than 0.47 eV below the conduction-band bottom its energy is below zero, so it would form until it had pushed the Fermi level back."]}, "run_times": {"this_property": ["Our DFT code, r²SCAN single point, 2 runs (8 atoms): 12 s (75 k-points) and 16 s (200 k-points) on 4 vCPUs (Intel Xeon).", "Our DFT code, r²SCAN single point with band energies, 3 runs (8 atoms): from 6 s (5×5×5 k-mesh, bands at 4 k-points) to 23 s (147 k-points, bands at 3 k-points) on 4 vCPUs, summing to 51 s.", "Our DFT code, HSE06 single point with band energies (8 atoms, 75 k-points, bands at 3 k-points): 58 s on 16 vCPUs (AMD EPYC).", "Our DFT code, r²SCAN DFPT Γ-point phonons, permittivity and Born charges with their ground state (8 atoms, 200 k-points, further k-points of its own for the field's response): 3.3 min on 4 vCPUs (AMD EPYC 9R45).", "pydefect, finite-size charge corrections, 5 runs: 2 s each on 4 vCPUs (AMD EPYC), summing to 10 s.", "Its runs, timed or not, include those on the perfect crystal, and any on an element, but not those behind its hull of competing phases."]}}